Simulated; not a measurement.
{"about": "The threshold displacement energy is the least kinetic energy that one atom of a crystal has to be given for a defect to be left behind. It decides which ions and electrons damage the crystal in plasma etching, ion implantation and electron microscopy, and it depends strongly on the direction of the kick.", "case": "Ga, bonded to 4 P, in GaP (zinc blende structure), kicked in one direction (random direction 2, along [−1 0.15 0.55], 46° from pointing at a bonded neighbour)", "series": ["Displacing Ga, bonded to 4 P, in GaP (zinc blende structure), as the kick's direction (indexed in cubic axes) changes", "Displacing an atom A, bonded to 4 X, in crystals AX of the zinc blende structure, with the kick's direction fixed (random direction 2, along [−1 0.15 0.55], 46° from pointing at a bonded neighbour), as the crystal changes"], "method": "Born–Oppenheimer molecular dynamics in r²SCAN, in VASP (plane waves to 300 eV, the PAW files Ga, P, one mean-value k-point, no spin, and Gaussian smearing of 0.1 eV), in a cell of 144 atoms at the lattice constants of r²SCAN. One atom of the relaxed crystal is given the kick, and our own velocity Verlet integrator moves the atoms on VASP's forces. Friction on the half of the atoms that lie farthest from the kick stands in for the rest of the crystal. A trajectory ends once every atom is back on a site of its own element, though not necessarily its first one, or once the damage has stopped changing. What is left is then relaxed, and counts as damage if an atom is still out of place and the cell lies over 0.5 eV above the perfect one. The kick is raised in strides of 20%, or more while no atom gets far, and the first stride that leaves damage is halved. Where an atom first went over 1.8 bonds and came back, at under two thirds of the threshold, the kicks 9.5% on either side are tried too.", "limits": "The nuclei are classical and start at rest, with no thermal or zero-point motion, which would blur the threshold. The electrons stay in their lowest state without spin, so excited states and doping play no part. The cell as a whole is neutral, though a vacancy and an interstitial in it can take opposite charges. Damage counts as lasting if it's still there at the end, however small the barrier to its healing, so much of it may not survive at room temperature. A stronger kick doesn't always leave more damage, and a narrow window of damage can be missed between the kicks that were tried, or below them.", "tests_of_the_method": "The cell's size, the friction and the rules for ending a trajectory were tested without DFT, on 180 thresholds in eight classical models of Si, diamond, SiC, GaN, CdTe, quartz and MgO, against longer runs in cells of about 4,000 atoms with no friction, and with the damage relaxed in both. Of the thresholds for any damage, 60% were the same and 86% within 20%, but 8% differed by over a factor of 1.5, and those for a vacancy and an interstitial did about as well. In the same models a search in steps of 9.5% found a lower window of damage in a tenth of the cases, a median 30% lower. The PAW files' errors at short range are from two free atoms' energy in r²SCAN, in VASP at 400 eV, less that with all electrons, in PySCF. Of 24 relaxed vacancy–interstitial pairs that were drawn at random (in Al2O3, AlN, GaAs, Ge, MgO, Si3N4, SiC, SiGe, SiO2), and run for 0.5 ps at about 250 K, 24 lasted. ", "lab_check": "In tetrahedral semiconductors this method passed its check against measurements. It sets r²SCAN's least threshold for a vacancy and an interstitial, over 10 to 16 directions, against one study's least threshold for each atom, as measured by irradiation with electrons: Si in Si, 10.4 against 12.9 eV (−19%, Loferski and Rappaport, Phys. Rev. 111, 432 (1958)); Ge in Ge, 9.52 against 14.5 eV (−34%, Loferski and Rappaport, Phys. Rev. 111, 432 (1958)); C in diamond, 31.1 against 35 eV (−11%, Phys. Rev. B 14, 3690 (1976)); C in SiC (3C), 18 against 21 eV (−14%, Limoge, C. R. Physique 9, 370 (2008)); As in GaAs, 10.4 against 10 eV (+4%, Barry et al., IEEE Trans. Nucl. Sci. 37, 1726 (1990)); P in InP, 10.4 against 8 eV (+30%, Massarani and Bourgoin, Phys. Rev. B 34, 2470 (1986)); Ga in GaN, 23.7 against 19 eV (+25%, IEEE Trans. Nucl. Sci. (2002)). The median error is 19%, against a pass mark of 25%. Of the 13 pairs whose measured values differ by a factor of 1.5 or more, 11 are in the right order, against a mark of 80%, and the error in their log ratios is 32% of those ratios' size, against a mark of 50%. Our rule for an empty site was changed after InP's first results had been seen. That is 7 of the 14 atoms that were planned, and the rest were left out for their cost and their little use in chips. Indium in InP wasn't among them, as its two measurements disagree (3 to 4 eV, and 6.7), but our 10.4 eV is at least 55% over both, and with 6.7 the pairs' order would just miss its mark. Our damage may be among any element and has to last only a picosecond or less, whereas a measurement is put down to one element, and sees only defects that last far longer.", "crystal_in_r²SCAN": {"name": "GaP (zinc blende structure)", "axes_in_which_directions_are_indexed_Å": {"a": [5.467, 0.0, 0.0], "b": [0.0, 5.467, 0.0], "c": [0.0, 0.0, 5.467]}, "volume_per_atom_Å³": 20.42, "masses_Da": {"Ga": 69.72, "P": 30.97}, "shortest_distance_between_the_supercell's_images_Å": 15.9, "the_struck_atom's_bonds_Å": {"P": [2.37, 2.37, 2.37, 2.37]}, "the_struck_atom's_Bader_charge": 0.8, "mean_Bader_charges": {"Ga": 0.8, "P": -0.8}}, "direction": {"name": "random direction 2, along [−1 0.15 0.55], 46° from pointing at a bonded neighbour", "unit_vector": [-0.869, 0.134, 0.476], "atoms_near_its_line": [{"element": "P", "ahead_Å": 0.72, "aside_Å": 2.25}, {"element": "P", "ahead_Å": 1.65, "aside_Å": 1.69}, {"element": "Ga", "ahead_Å": 3.68, "aside_Å": 1.19}, {"element": "P", "ahead_Å": 4.4, "aside_Å": 1.1}]}, "threshold_displacement_energy_in_r²SCAN": {"for_any_lasting_damage": {"eV": 26.0, "between_eV": [24.8, 27.1]}, "for_a_vacancy_and_an_interstitial": {"eV": 26.0, "between_eV": [24.8, 27.1]}, "about": "Each is the middle of the two kicks that it lies between. The second needs an empty site: one that is left over when as many sites as possible are each given an atom of their own, within 0.8 of their shortest bond, or 0.65 for an atom of another element that has a nearer site. The second is usually sought up to three times the first, or 153 eV. The first also counts switched bonds and swapped atoms, if they cost over 0.5 eV. Either counts damage among any of the crystal's elements, and not only the struck one."}, "kicks_tried_in_r²SCAN": [{"kick_eV": 6.91, "outcome": "no damage: the crystal healed", "farthest_move_of_the_struck_atom_Å": 2.1, "most_kinetic_energy_of_another_atom_eV": 1.2, "fs": 273, "steps": 61, "drift_in_energy_as_percent_of_the_kick": 0.6}, {"kick_eV": 8.29, "outcome": "no damage: the crystal healed", "farthest_move_of_the_struck_atom_Å": 2.34, "most_kinetic_energy_of_another_atom_eV": 1.3, "fs": 292, "steps": 67, "drift_in_energy_as_percent_of_the_kick": 0.5}, {"kick_eV": 9.95, "outcome": "no damage: the crystal healed", "farthest_move_of_the_struck_atom_Å": 2.57, "most_kinetic_energy_of_another_atom_eV": 1.6, "fs": 305, "steps": 72, "drift_in_energy_as_percent_of_the_kick": 0.6}, {"kick_eV": 11.9, "outcome": "no damage: the crystal healed", "farthest_move_of_the_struck_atom_Å": 2.79, "most_kinetic_energy_of_another_atom_eV": 1.6, "fs": 356, "steps": 84, "drift_in_energy_as_percent_of_the_kick": -1.1}, {"kick_eV": 14.3, "outcome": "no damage: the crystal healed", "farthest_move_of_the_struck_atom_Å": 3.11, "most_kinetic_energy_of_another_atom_eV": 2.2, "fs": 378, "steps": 96, "drift_in_energy_as_percent_of_the_kick": -1.1}, {"kick_eV": 17.2, "outcome": "no damage: the crystal healed", "farthest_move_of_the_struck_atom_Å": 3.56, "most_kinetic_energy_of_another_atom_eV": 2.6, "fs": 382, "steps": 101, "drift_in_energy_as_percent_of_the_kick": -1.1}, {"kick_eV": 20.6, "outcome": "no damage: the crystal healed, after 2 Ga atoms had changed places", "farthest_move_of_the_struck_atom_Å": 5.4, "most_kinetic_energy_of_another_atom_eV": 4.1, "fs": 501, "steps": 121, "drift_in_energy_as_percent_of_the_kick": -1.2}, {"kick_eV": 24.8, "outcome": "no damage: the crystal healed", "farthest_move_of_the_struck_atom_Å": 5.91, "most_kinetic_energy_of_another_atom_eV": 6.2, "fs": 775, "steps": 187, "drift_in_energy_as_percent_of_the_kick": -2.0}, {"kick_eV": 27.1, "outcome": "damage (empty sites: 1 Ga; atoms between sites or sharing one: 1 Ga)", "farthest_move_of_the_struck_atom_Å": 6.65, "most_kinetic_energy_of_another_atom_eV": 7.5, "stored_energy_eV": 7.47, "fs": 1077, "steps": 245, "drift_in_energy_as_percent_of_the_kick": -2.5}, {"kick_eV": 29.7, "outcome": "counted as a vacancy and an interstitial: a chain of replacements ran 15.9 Å, right across the periodic cell, and its last atom filled the image of its own vacancy, which in a large crystal wouldn't be there", "farthest_move_of_the_struck_atom_Å": 7.13, "most_kinetic_energy_of_another_atom_eV": 8.9, "fs": 1137, "steps": 271, "drift_in_energy_as_percent_of_the_kick": -3.0}], "course_of_the_weakest_damaging_kick_in_r²SCAN": {"kick_eV": 27.1, "columns": ["fs", "the struck atom's distance from its site, Å", "its kinetic energy, eV", "the cell's potential energy, eV"], "rows": [[5.22, 0.45, 26.11, 0.98], [7.88, 0.67, 24.98, 2.05], [11.99, 1.01, 22.95, 3.67], [17.75, 1.45, 20.86, 4.6], [26.87, 2.12, 18.01, 6.83], [39.2, 2.88, 9.19, 13.31], [58.31, 3.43, 1.81, 13.09], [85.65, 3.99, 1.61, 17.47], [130.96, 4.89, 1.47, 18.41], [196.35, 5.95, 0.49, 19.09], [293.5, 6.14, 0.9, 17.58], [436.8, 6.57, 0.03, 17.58], [654.74, 6.35, 0.05, 13.42], [978.23, 6.51, 0.1, 11.36]], "highest_potential_energy": {"eV": 19.36, "as_percent_of_the_kick": 71, "fs": 95.6, "the_struck_atom's_distance_from_its_site_Å": 4.19}, "most_kinetic_energy_of_another_atom": {"element": "P", "eV": 7.49, "fs": 51.5}, "closest_approaches_Å": {"Ga–Ga": 1.92, "Ga–P": 1.75, "P–P": 1.98}, "error_of_the_PAW_files_for_two_free_atoms_that_close_as_percent_of_the_kick": {"Ga–Ga": -0.1, "Ga–P": 0.9, "P–P": -0.1}}, "what_it_leaves_in_r²SCAN": {"kick_eV": 27.1, "the_struck_atom_ends": "on another site of its own element, 6.5 Å from its start", "empty_sites": [{"element": "Ga", "from_the_struck_atom's_site_Å": 0.0}], "atoms_out_of_place": 1, "those_atoms": [{"atom": "another Ga (number 40)", "moved_Å": 2.39, "nearest_site": "Ga", "from_that_site_Å": 2.34, "from_the_nearest_empty_site_or_its_periodic_image_Å": 7.08, "neighbours_Å": [["Ga", 2.58], ["Ga", 2.59], ["Ga", 2.59], ["Ga", 2.61], ["P", 2.71], ["P", 2.72], ["P", 2.74], ["P", 2.75]]}], "atoms_that_took_a_like_atom's_site": 1, "stored_energy_eV": 7.47, "stored_as_percent_of_the_kick": 28}, "energies_by_method": {"about": "Single points in VASP, without spin, on the r²SCAN structures from the kick of 27.1 eV, each less the perfect cell's energy in the same method. They show how far the methods agree on the energies behind the threshold, and aren't thresholds themselves.", "potential_energy_of_its_highest_frame": {"r²SCAN": {"eV": 19.36}, "PBEsol": {"eV": 17.08, "percent_over_r²SCAN": -11.7}, "RPBE": {"eV": 17.82, "percent_over_r²SCAN": -7.9}, "HSE06": {"eV": 19.44, "percent_over_r²SCAN": 0.4}, "with_other_settings": {"r²SCAN on four k-points": {"eV": 19.28, "percent_over_r²SCAN": -0.4}}, "the_methods_agree_on_its_sign": true}, "energy_stored_in_the_relaxed_damage": {"r²SCAN": {"eV": 7.47}, "PBEsol": {"eV": 6.38, "percent_over_r²SCAN": -14.6}, "RPBE": {"eV": 6.56, "percent_over_r²SCAN": -12.1}, "HSE06": {"eV": 7.91, "percent_over_r²SCAN": 5.9}, "with_other_settings": {"r²SCAN on four k-points": {"eV": 7.47, "percent_over_r²SCAN": 0.0}}, "the_methods_agree_on_its_sign": true}, "spin": "In r²SCAN, from parallel moments on the atoms around the damage, spin lowers its energy by 0.06 eV (1%), with a net moment of 1.9 μB."}, "projectiles_from_r²SCAN's_threshold_for_any_damage": {"about": "The least energy with which each could hand a free atom of this element 26.0 eV, in one head-on collision. These aren't a real ion's thresholds: it loses energy on its way in and pushes on several atoms at once, but in a compound can hand on more by way of another element's atom.", "ions_eV": {"H": 463.0, "He": 127.0, "B": 55.9, "F": 38.6, "Ar": 28.1, "As": 26.0, "Xe": 28.7}, "electron_keV": 540.0}, "doubts": ["Some of these results are doubtful; see the notes after them."], "structures": {"about": "Lengths are in Å, positions are Cartesian, and atoms are counted from 0.", "primitive_cell": {"symbols": ["Ga", "P"], "cell": [[0.0, 2.7334, 2.7334], [2.7334, 0.0, 2.7334], [2.7334, 2.7334, 0.0]], "positions": [[5.4668, 5.4668, 5.4668], [1.3667, 1.3667, 1.3667]]}, "struck_atom_of_the_primitive_cell": 0, "supercell_in_primitive_vectors": [[-5, 2, 2], [-2, 5, -1], [2, 1, -5]], "struck_atom_of_the_supercell": {"number": 0, "starts_at": [19.134, -5.467, 2.733]}, "supercell_after_the_kick_of_27.1_eV": {"symbols": ["Ga", "P", "Ga", "P", "Ga", "P", "Ga", "P", "Ga", "P", "Ga", "P", "Ga", "P", "Ga", "P", "Ga", "P", "Ga", "P", "Ga", "P", "Ga", "P", "Ga", "P", "Ga", "P", "Ga", "P", "Ga", "P", "Ga", "P", "Ga", "P", "Ga", "P", "Ga", "P", "Ga", "P", "Ga", "P", "Ga", "P", "Ga", "P", "Ga", "P", "Ga", "P", "Ga", "P", "Ga", "P", "Ga", "P", "Ga", "P", "Ga", "P", "Ga", "P", "Ga", "P", "Ga", "P", "Ga", "P", "Ga", "P", "Ga", "P", "Ga", "P", "Ga", "P", "Ga", "P", "Ga", "P", "Ga", "P", "Ga", "P", "Ga", "P", "Ga", "P", "Ga", "P", "Ga", "P", "Ga", "P", "Ga", "P", "Ga", "P", "Ga", "P", "Ga", "P", "Ga", "P", "Ga", "P", "Ga", "P", "Ga", "P", "Ga", "P", "Ga", "P", "Ga", "P", "Ga", "P", "Ga", "P", "Ga", "P", "Ga", "P", "Ga", "P", "Ga", "P", "Ga", "P", "Ga", "P", "Ga", "P", "Ga", "P", "Ga", "P", "Ga", "P", "Ga", "P"], "cell": [[10.9336, -8.2002, -8.2002], [10.9336, -8.2002, 8.2002], [-10.9336, -8.2002, 8.2002]], "positions": [[13.8, -2.85, 5.35], [15.04, -9.57, -1.37], [19.09, -8.17, 5.43], [15.03, -12.3, 1.36], [19.14, -10.93, 8.19], [15.03, -15.03, 4.1], [21.87, -8.19, 8.18], [17.75, -12.3, 4.12], [19.13, -13.68, 10.92], [15.05, -17.76, 6.84], [13.68, -2.74, -0.01], [9.56, -6.85, -4.08], [13.68, -5.5, 2.7], [9.56, -9.56, -1.36], [16.51, -2.77, 2.65], [12.31, -6.84, -1.36], [13.68, -8.21, 5.46], [9.56, -12.28, 1.35], [16.51, -5.55, 5.42], [12.31, -9.57, 1.36], [13.63, -10.95, 8.22], [9.47, -14.93, 4.01], [16.39, -8.21, 8.19], [12.3, -12.29, 4.1], [19.13, -5.47, 8.18], [15.06, -9.55, 4.09], [13.62, -13.63, 10.97], [9.56, -17.77, 6.83], [16.39, -10.93, 10.94], [12.27, -15.03, 6.85], [19.1, -8.21, 10.89], [15.01, -12.3, 6.84], [13.64, -16.38, 13.66], [9.48, -20.59, 9.66], [10.92, -2.76, 2.71], [6.83, -6.83, -1.36], [8.2, -8.21, 5.47], [4.1, -12.31, 1.37], [10.92, -5.49, 5.45], [6.83, -9.56, 1.37], [12.28, -1.35, 6.83], [9.57, -6.84, 1.37], [8.14, -10.96, 8.23], [4.1, -15.04, 4.11], [10.93, -8.22, 8.21], [6.81, -12.28, 4.1], [13.7, -5.49, 8.21], [9.57, -9.57, 4.1], [16.43, -2.76, 8.21], [12.31, -6.84, 4.09], [10.85, -10.99, 10.98], [6.84, -15.04, 6.85], [13.66, -8.22, 10.95], [9.56, -12.3, 6.84], [16.4, -5.48, 10.94], [12.3, -9.57, 6.83], [10.85, -13.63, 13.61], [6.84, -17.76, 9.56], [13.65, -10.92, 13.68], [9.41, -14.94, 9.69], [5.46, -5.46, 5.47], [1.35, -9.56, 1.38], [8.2, -2.75, 5.45], [4.17, -6.74, 1.46], [10.8, 0.13, 5.32], [6.85, -4.08, 1.37], [5.45, -8.21, 8.19], [1.37, -12.3, 4.11], [8.16, -5.51, 8.19], [4.08, -9.56, 4.1], [10.81, -2.87, 8.33], [6.85, -6.83, 4.11], [8.21, -8.22, 10.93], [4.12, -12.31, 6.85], [10.95, -5.51, 10.97], [6.83, -9.56, 6.83], [13.67, -2.75, 10.94], [9.57, -6.84, 6.84], [8.25, -10.96, 13.63], [4.14, -15.04, 9.56], [10.94, -8.21, 13.68], [6.99, -12.39, 9.65], [13.68, -5.47, 13.68], [9.56, -9.58, 9.56], [10.94, -10.92, 16.39], [6.98, -14.96, 12.21], [5.47, 0.01, 5.48], [1.32, -4.11, 1.37], [8.16, 2.78, 5.5], [4.09, -1.37, 1.37], [2.72, -5.46, 8.18], [-1.36, -9.56, 4.11], [5.47, -2.72, 8.21], [1.33, -6.83, 4.1], [8.24, 0.06, 8.27], [4.1, -4.08, 4.11], [2.76, -8.19, 10.91], [-1.36, -12.3, 6.83], [5.47, -5.46, 10.92], [1.37, -9.57, 6.83], [8.16, -2.71, 10.97], [4.09, -6.83, 6.83], [10.83, 0.08, 10.9], [6.83, -4.1, 6.84], [5.49, -8.19, 13.64], [1.38, -12.31, 9.56], [8.2, -5.47, 13.67], [4.11, -9.58, 9.57], [10.93, -2.73, 13.66], [6.82, -6.86, 9.57], [8.2, -8.2, 16.4], [4.21, -12.38, 12.22], [10.93, -5.47, 16.4], [6.84, -9.58, 12.3], [8.2, -10.93, 19.14], [4.11, -15.03, 15.01], [5.45, 5.48, 5.47], [1.37, 1.36, 1.37], [2.76, 0.01, 8.21], [-1.5, -4.18, 4.02], [5.55, 2.79, 8.26], [1.34, -1.38, 4.09], [0.02, -5.42, 10.89], [-4.1, -9.57, 6.83], [2.75, -2.72, 10.93], [-1.37, -6.84, 6.82], [5.55, 0.06, 10.98], [1.34, -4.11, 6.81], [2.73, -5.47, 13.66], [-1.36, -9.56, 9.56], [5.45, -2.73, 13.68], [1.37, -6.83, 9.56], [2.85, -8.08, 16.53], [-1.37, -12.31, 12.29], [5.5, -5.43, 16.39], [1.37, -9.56, 12.28], [5.49, -8.21, 19.17], [1.37, -12.32, 15.03], [0.0, -0.01, 10.93], [-4.09, -4.1, 6.82], [-0.01, -2.74, 13.68], [-4.12, -6.83, 9.55], [-0.12, -5.5, 16.49], [-4.1, -9.57, 12.3]]}}, "notes_on_the_results": {"doubts": ["At 27.1 eV the interstitial went so far that it ends nearer a periodic image of its vacancy than the vacancy itself."]}, "run_times": ["r²SCAN relaxation of the crystal's own cell in VASP (2 atoms): 31 s on 16 vCPUs (AMD EPYC).", "r²SCAN relaxation in VASP (144 atoms): 185 s on 32 vCPUs (AMD EPYC).", "a leg of a r²SCAN trajectory in VASP, 14 runs (144 atoms): 224 to 3,652 s each on 32 vCPUs (AMD EPYC, Intel Xeon).", "r²SCAN relaxation after a trajectory, in VASP, 2 runs (144 atoms): 256 to 364 s each on 32 vCPUs (AMD EPYC, Intel Xeon).", "single points in VASP (r²SCAN, PBEsol, RPBE), 3 runs (144 atoms): 84 to 255 s each on 32 vCPUs (AMD EPYC, Intel Xeon).", "single point in VASP (r²SCAN), 4 runs (144 atoms): 157 to 342 s each on 32 vCPUs (AMD EPYC).", "single points in VASP (r²SCAN, HSE06), 3 runs (144 atoms): 1,074 to 1,761 s each on 32 vCPUs (AMD EPYC, Intel Xeon).", "r²SCAN single point in VASP, with Bader's charges by critic2 (144 atoms): 121 s on 32 vCPUs (AMD EPYC)."]}